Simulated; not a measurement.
{"formula": "Zr5B2Te", "space_group": "I4/mcm", "property": "plasma frequency and Fermi velocity", "method": {"name": "r²SCAN", "program": "The DFT code and BoltzTraP2 26.3.1", "known_error": "In our tests on 28 metals, its plasma frequencies missed the measured ones by 13% in the median and were mostly too high, most of all in the magnets Fe and FeSn, at 1.7 and 2.6 times the measured."}, "notes": ["BoltzTraP2 interpolated the bands from 1221 irreducible k-points. The sums over the Fermi surface are at 300 K, without spin–orbit coupling. The plasma frequency is Drude's, unscreened. All electrons are taken to have one mean free path λ, which isn't calculated. Correlations that make electrons heavier are left out.", "These are the figures of the magnetic order that is given, and can change much with that order."], "caution": "The crystal's structure or ground state is in some doubt; see the notes after the results.", "structure": {"cell": {"a": 6.714, "c": 12.785}, "sites": [["Zr", "4c", 0, 0, 0], ["Zr", "16l", 0.1701, 0.6701, 0.1282], ["B", "8h", 0.3919, 0.8919, 0], ["Te", "4a", 0, 0, 0.25]], "relaxed_in": "r²SCAN", "starting_structure": "a calculated one from the Alexandria database"}, "values": {"plasma_frequency_eV": 2.6, "rms_fermi_velocity_1e5_m_per_s": 2.49, "resistivity_times_mean_free_path_1e-16_ohm_m2": 19.6, "lowest_plasma_frequency_eV": 2.49, "highest_plasma_frequency_eV": 2.81, "resistivity_times_mean_free_path_along_best_axis_1e-16_ohm_m2": 16.8, "resistivity_times_mean_free_path_along_worst_axis_1e-16_ohm_m2": 21.3, "spin_polarisation_of_current_percent": -7}, "ground_state": {"method": "r²SCAN", "program": "dft", "energy_above_hull_meV_per_atom": 107, "magnetic_order": "ferromagnetic", "kind_of_order_is_decided_in_this_method": false}, "notes_on_the_results": {"notes": ["The plasma frequency is 2.49 eV in the ab plane and 2.81 along c, with a root mean square of 2.60.", "The resistivity times λ is 21.3 × 10⁻¹⁶ Ω m² in the ab plane and 16.8 along c, with a harmonic mean of 19.6.", "The mean plasma frequency is 1.77 eV for the majority spin and 1.90 eV for the minority spin, which add in squares. In these sums the two spins have 0.33 and 0.42 states per eV and atom, with root-mean-square velocities of 2.56 and 2.44 × 10⁵ m/s. With one relaxation time, the current's spin polarisation is 7%, in favour of the minority spin.", "The remaining notes are on the crystal's structure and ground state.", "The magnetic order is undecided, since the lowest states are too close to rank with confidence. DFT often gives a metal weak moments that the real one lacks, so this one's may not be real."]}, "run_times": {"this_property": ["r²SCAN single point with band energies, 10 runs (16 atoms, 392 k-points, spin-polarised): from 33 s (bands at 84 k-points) to 3.1 min (bands at 320 k-points) on 16 vCPUs (Intel Xeon), summing to 18 min.", "BoltzTraP2, band interpolation and Boltzmann transport, 5 runs (16 atoms): from 9 s (19 bands, 30 irreducible k-points) to 26 s (21 bands, 1,221 irreducible k-points) on 4 vCPUs (Intel Xeon), summing to 64 s.", "Together these used 4.8 vCPU-hours."]}}